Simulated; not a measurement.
{"formula": "Sc2InAl5", "space_group": "Amm2", "property": "optical response and colour of a metal", "method": {"name": "r²SCAN", "program": "dft", "known_error": "In our tests on 21 metals, its reflectance near 633 nm missed the measured one by 4 percentage points in the median, but by 19 to 28 in copper, TiN and AuAl₂, and in an earlier test by 38 in VN."}, "notes": ["The spectrum is that of independent particles, without local fields or spin–orbit coupling. The free electrons' damping isn't calculated, but taken as 0.1 eV. The transitions between bands are smeared by 0.1 eV, and their lifetimes, which would smooth peaks and dips, are left out.", "A reflectance is a flat surface's at normal incidence, and the colour is that of its mirror reflection in daylight. They and ε are means over polarisations. The film is free-standing and has that mean ε, and the sunlight is AM1.5G. The sphere is far smaller than the wavelength, and a value for a range is a mean over photon energy. The dip is the lowest clear local minimum from 390 to 750 nm, and its place is only rough.", "The lowest plasmon is taken as the first energy at which ε₁ rises through zero with an ε₂ under 2, or under 5 if that zero is sharp. The strongest peak of energy loss can lie far higher. Over 8 eV ε₁ often grazes zero, so the plasmon can be many eV wide, and another zero could have counted. Its energy hasn't been tested against measurement."], "structure": {"cell": {"a": 4.728, "b": 5.986, "c": 10.253}, "sites": [["Sc", "2a", 0, 0, 0], ["Sc", "2b", 0.5, 0, 0.3265], ["In", "2a", 0, 0, 0.5014], ["Al", "2b", 0.5, 0, 0.8222], ["Al", "4d", 0, 0.2346, 0.7449], ["Al", "4e", 0.5, 0.2394, 0.5892]], "relaxed_in": "r²SCAN", "starting_structure": "a calculated one from the Open Quantum Materials Database"}, "values": {"unscreened_plasma_energy_of_free_electrons_eV": 4.82, "least_unscreened_plasma_energy_over_polarisations_eV": 4.6, "polarisation_of_plasmon_and_onset": "none, as they are those of the mean ε", "lowest_plasmon_eV": 14.51, "interband_onset_eV": null, "reflectance_percent": {"450 nm": 61, "550 nm": 58, "633 nm": 61, "650 nm": 61}, "permittivity_at_633_nm": {"ε1": -2.3, "ε2": 29}, "dip_in_reflectance": {"wavelength_nm": 520, "reflectance_percent": 58}, "interband_ε2": {"0.5 eV": 40, "0.75 eV": 51, "1 eV": 37, "1.25 eV": 34, "1.5 eV": 33, "2 eV": 27, "3 eV": 20, "5 eV": 9.4}, "plasmonic_quality_−ε1/ε2_at_633_nm": 0.08, "colour_CIELAB": {"L*": 81, "a*": 2, "b*": -2, "C*": 2}, "sunlight_absorbed_by_an_opaque_piece_percent": 38, "daylight_through_a_10_nm_film_percent": 16, "width_of_hyperbolic_range_eV": 0.0, "absorption_of_a_small_sphere_in_water_um2_per_um3": {"400 to 700 nm": 11, "700 to 1350 nm": 4.0}, "mean_interband_ε2_from_800_to_2500_nm": 40}, "ground_state": {"method": "r²SCAN", "program": "dft", "energy_above_hull_meV_per_atom": 97, "magnetic_order": "none"}, "notes_on_the_results": {"notes": ["The free electrons' plasma energy is 4.82 eV (4.8 along a, 4.6 along b and 5.1 along c). The mean ε₁ first rises through zero at 1.13 eV, but with an ε₂ of 36 that is too damped to count as a plasmon. The lowest zero that is sharp, or has little loss, is the plasmon at 14.51 eV.", "Up to 8 eV, the mean ε₂ of the transitions between bands has a local peak of 52 at 0.7 eV. It is already over 1 at 0.3 eV, the lowest energy that is looked at, so no onset is given. A clear window, in which it stays under 1 just above the plasmon, is looked for only where the plasmon lies under 5 eV.", "The absorption of a small sphere of it in water has no strong, clear peak between 0.5 and 5 eV, but rises to 44 μm² per μm³ by 5 eV. The sphere's plasmon needs ε₁ near −3.5 and a small ε₂.", "From 0.94 eV to 1.49 eV, ε₁ is negative for one polarisation and positive for another, and that is the widest of several such stretches. But to count as hyperbolic it has to be larger in size than ε₂ in both, and no such range is 0.05 eV wide. Within that stretch it comes nearest at 1.11 eV, where ε is −7.8 + 41i along a, 7.0 + 36i along b and −0.80 + 32i along c."]}, "run_times": {"this_property": ["r²SCAN single point with independent-particle optics (8 atoms, 420 k-points, 210-point k-mesh for the optics, 79 bands, k·p interpolation between the k-points): 54 s on 4 vCPUs (AMD EPYC)."]}}